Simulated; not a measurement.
{"formula": "ZnBeSi2N4", "space_group": "I-4", "property": "point defect", "of": {"defect": "Pm on Zn's site"}, "method": {"name": "HSE06 supercell at one k-point, with the atoms held where r²SCAN left them after a search in PBEsol, and corrected for its size, with the 4f electrons of Pm held in the core, as many as Pm³⁺ has", "program": "VASP 6.6.1, with our DFT code for the band gap and the permittivities, and pydefect 0.10.1 for the correction", "known_error": "This sort of defect wasn't checked systematically, but donors' levels deeper than 0.1 eV were 0.3 eV from measured ones on average, and anion vacancies' 0.5 eV; any level at which the 4f shell of Pm gains or loses an electron is missing, and so is any charge that needs one."}, "notes": ["Charges from +1 to −1 were calculated, in a supercell of 96 atoms whose images lie 9.9 Å apart. There, at one mean-value k-point, away from Γ, VASP relaxed ten defect structures with PBEsol, and then, with r²SCAN, the best at each charge that the defect held. A relaxation stops, often at its first step in the second functional, once it is predicted to gain under 4 meV more in the first or 8 meV in the second, and that gain is counted. One that runs out of steps may have up to 50 meV left. The size correction (after Kumagai and Oba) uses a static permittivity of 8.7 to 9.1 by axis.", "Only the nearest neighbours are listed, so longer bonds may be left out.", "The remaining notes are on the crystal's structure and ground state.", "The gap in r²SCAN is typically 20 to 30% too narrow, by our tests."], "caution": "Some of these results are doubtful; see the notes after them.", "structure": {"cell": {"a": 4.24, "c": 8.256}, "sites": [["Zn", "2a", 0, 0, 0], ["Be", "2c", 0, 0.5, 0.25], ["Si", "2b", 0, 0, 0.5], ["Si", "2d", 0, 0.5, 0.75], ["N", "8g", 0.219, 0.2311, 0.6336]], "relaxed_in": "r²SCAN", "starting_structure": "a calculated one from the Open Quantum Materials Database"}, "values": {"host_band_gap_eV": 4.79, "stable_charges": [1, 0], "further_charges_may_be_stable": true, "transition_levels": [{"charges": "+1/0", "above_valence_band_eV": 4.71, "below_conduction_band_eV": 0.07, "kind": "shallow donor"}]}, "ground_state": {"method": "r²SCAN", "program": "our DFT code", "energy_above_hull_meV_per_atom": 51, "magnetic_order": "none"}, "notes_on_the_results": {"notes": ["VASP then ran HSE06 on three of the defect's structures and on the perfect cell, with the atoms held. Those are the states that were stable in r²SCAN or might become so, and the hybrid hasn't tested any other charge. The valence-band top is the perfect cell's highest level, moved by r²SCAN's step from its k-point to the true top, and the gap of 4.8 eV is HSE06's by our DFT code.", "As the Fermi level rises through the gap, the defect's charge goes from +1 to 0. (+1/0) is shallow: no deeper state of its electron was found, and a hydrogen-like model with a calculated band mass of 0.44 free-electron masses binds it by roughly 0.075 eV. No negative state was found to be stable in the gap.", "Counting from the valence-band top, the study from r²SCAN's energies, in the same gap, has (+1/0) shallow, about 0.075 eV from the conduction-band bottom by a hydrogen-like model.", "At a charge of +1, it has 4 N at 2.20 Å, where Zn had 4 N at 1.98 Å.", "The 4f electrons of Pm are held in the core, so any band edge, level or trapping that they would bring is left out. At a charge of −1 the extra electrons spread widely from each of the search's usual starting structures that settled in PBEsol, whose conduction band lies too low. So three distorted starting structures were relaxed again at a k-point where that band lies 0.51 eV higher. The lowest structure that kept those electrons localised wasn't the best at that charge back at the usual k-point. A DX centre isn't ruled out.", "These further numbers aren't settled. Another state at a charge of 0 isn't counted, since a carrier has a wide orbital, which in so small a cell gains too much by exchange with itself. If it is counted, then by HSE06's own states, at +1 and 0, (+1/0) lies 0.26 eV inside the conduction band. The energy of so spread an electron depends on the cell. At its one k-point, the perfect crystal's lowest empty level lies 0.79 eV above the conduction-band bottom, and the electron gains up to 0.15 eV by exchange with itself.", "A shallow level's depth isn't the hybrid's own, since the model takes its mass and permittivity from the study in r²SCAN. HSE06 often makes so wide a gap too narrow, by a few tenths of an eV or, in the widest, by over 2 eV, so levels may lie further from one edge or both than is given, and one just inside the true gap may be missed."]}, "run_times": {"this_property": ["Our DFT code, r²SCAN single point (8 atoms, 128 k-points): 6 s on 4 vCPUs (Intel Xeon Platinum 8259CL).", "Our DFT code, HSE06 single point with band energies (8 atoms, 75 k-points, bands at 3 k-points): 19 s on 16 vCPUs (AMD EPYC).", "Our DFT code, r²SCAN single point with band energies (8 atoms, 245 k-points, bands at 4 k-points): 7 s on 4 vCPUs (AMD EPYC).", "Our DFT code, r²SCAN DFPT Γ-point phonons, permittivity and Born charges with their ground state (8 atoms, 128 k-points, further k-points of its own for the field's response): 12 s on 16 vCPUs (AMD EPYC).", "pydefect, finite-size charge corrections, 18 runs: 2 to 3 s each on 4 vCPUs, summing to 40 s.", "Its runs, timed or not, include those on the perfect crystal, and the semilocal search for the defect's structures."]}}